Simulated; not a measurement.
{"formula": "SrP2O6", "space_group": "P2_1", "property": "spin–orbit splittings at the band edges", "method": {"name": "r²SCAN with spin–orbit coupling", "program": "dft", "known_error": "In our tests on 11 semiconductors with no atom heavier than tellurium, r²SCAN's split-off energies were typically 5% under the measured ones (in Carrier and Wei, arXiv:cond-mat/0403409), while its gaps are usually too narrow, and its spin splittings have had only one test against measurement (Sakano et al., arXiv:1205.3005)."}, "notes": ["The bands, and so the gap, were made self-consistent with spin–orbit coupling, with no atom moved.", "Coordinates of k are in the reciprocal axes of the conventional cell.", "The remaining notes are on the crystal's structure and ground state.", "A real form can lie above another if it is made at high pressure or temperature. DFT can also misrank two forms, as r²SCAN puts rutile above anatase, and hcp Co above bcc.", "The gap in r²SCAN is typically 20 to 30% too narrow, by our tests."], "structure": {"cell": {"a": 7.392, "b": 18.676, "c": 7.394, "beta": 90.05}, "sites": [["Sr", "2a", 0.0071, 0, 0.0074], ["Sr", "2a", 0.0082, 0.374, 0.493], ["Sr", "2a", 0.494, 0.7487, 0.5083], ["Sr", "2a", 0.4945, 0.6237, 0.0084], ["P", "2a", 0.0093, 0.1721, 0.9459], ["P", "2a", 0.0093, 0.2028, 0.5472], ["P", "2a", 0.0551, 0.0477, 0.4891], ["P", "2a", 0.052, 0.3266, 0.0129], ["P", "2a", 0.4544, 0.0776, 0.4863], ["P", "2a", 0.4534, 0.2967, 0.0118], ["P", "2a", 0.4904, 0.422, 0.5482], ["P", "2a", 0.4877, 0.4519, 0.949], ["O", "2a", 0.032, 0.8726, 0.8451], ["O", "2a", 0.032, 0.5009, 0.6498], ["O", "2a", 0.0415, 0.7495, 0.9772], ["O", "2a", 0.041, 0.6243, 0.5216], ["O", "2a", 0.0503, 0.3565, 0.8265], ["O", "2a", 0.0597, 0.0192, 0.6767], ["O", "2a", 0.0808, 0.1893, 0.7476], ["O", "2a", 0.16, 0.7462, 0.4537], ["O", "2a", 0.1657, 0.139, 0.0418], ["O", "2a", 0.1596, 0.6284, 0.0572], ["O", "2a", 0.165, 0.2348, 0.4484], ["O", "2a", 0.2531, 0.0648, 0.4165], ["O", "2a", 0.2523, 0.3103, 0.08], ["O", "2a", 0.3214, 0.8941, 0.4523], ["O", "2a", 0.3283, 0.4828, 0.0437], ["O", "2a", 0.3454, 0.9967, 0.0486], ["O", "2a", 0.3513, 0.3757, 0.4603], ["O", "2a", 0.42, 0.4363, 0.7484], ["O", "2a", 0.4467, 0.6076, 0.6715], ["O", "2a", 0.4571, 0.1224, 0.6535], ["O", "2a", 0.4578, 0.8745, 0.9767], ["O", "2a", 0.46, 0.7508, 0.8475], ["O", "2a", 0.4569, 0.2678, 0.8244], ["O", "2a", 0.4778, 0.4996, 0.4579]], "relaxed_in": "r²SCAN", "starting_structure": "a calculated one from the Materials Project"}, "values": {"r²SCAN_gap_without_the_coupling_eV": 6.52, "r²SCAN_gap_with_the_coupling_eV": 6.52, "valence_top_at": "zone-boundary point k = (0, 0, 0.5)", "conduction_bottom_at": "Γ", "valence_spin_splitting_meV": 0, "valence_spin_splitting_coefficient_α_eV_Å": "under 0.05", "conduction_spin_splitting_meV": 0, "conduction_spin_splitting_coefficient_α_eV_Å": "under 0.05"}, "measured": ["Measured on Sr(PO3)2 (amorphous): optical gap 6.8 eV (metaphosphate glass, thin sample, edge at 180 nm, VUV transmission edge).", "Measured on Sr(PO3)2 (amorphous): optical gap 6.8 eV (VUV transmission edge)."], "ground_state": {"method": "r²SCAN", "program": "dft", "energy_above_hull_meV_per_atom": 13, "magnetic_order": "none"}, "notes_on_the_results": {"notes": ["Without the coupling, neither edge is a threefold level that lies clear of the other bands, so no split-off energy is given.", "Spins at the valence edge: the band's two branches lie within 1 meV of each other. Near the zone-boundary point k = (0, 0, 0.5) they have no splitting that is linear in k, or one with a coefficient under 0.05 eV Å. The fit gives about 0.006, which is too small to be resolved here.", "Spins at the conduction edge: the band's two branches lie within 1 meV of each other. Near Γ they have no splitting that is linear in k, or one with a coefficient under 0.05 eV Å.", "The remaining notes are on the crystal's structure and ground state.", "The crystal lies 13 meV per atom above another structure of this formula, a measured one (COD 8104077) in space group P2_1/c."]}, "run_times": {"this_property": ["r²SCAN+SOC single point with band energies (72 atoms, 12 k-points, with a search for the band edges over many further k-points): 13 min on 16 vCPUs (AMD EPYC)."]}}